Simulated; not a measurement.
{"formula": "KAmS2", "space_group": "R-3m", "property": "orbital make-up of the electronic states", "method": {"name": "r²SCAN+rVV10, with Löwdin's projections of the states", "program": "our DFT code", "known_error": "In our tests on 61 crystals, our DFT code and VASP agreed within 0.05 eV on a centre and 1 point on a share nine times in ten, but another choice of orbitals often changes a share by 10 to 60% of itself, and typically moves a centre by 0.1 eV, or by 0.3 for an early metal's d and 0.7 for a metal's p."}, "notes": ["Our DFT code projects the states on free atoms' orbitals, made orthogonal by Löwdin's method, and our own script averages over energy, so counts and shares are approximate.", "A shell's centre is the mean energy of the middle 80% of its filled states, over all its element's atoms, and its marks are the means around their 10% and 90% points. Its count includes its share of the bonds, so a formally empty shell has one too.", "Energies are from the Fermi level, and states are counted down to −12 eV, or −17 for K 3p, Am 6d and S 3p. A shell may have gaps between its marks, so its centre is a mean and needn't be a level. Weight in a distant band can pull a mark far out, and the centre too.", "In reality the 5f states of Am are much changed by spin–orbit coupling and by correlation, which are left out, so their figures are only a rough guide.", "Densities of states are of both spins, and are converged to about 5%, except beside narrow peaks and in dips. Those at the Fermi level are averaged over about 0.1 eV, so beside a steep edge they take in its tail.", "The empty d shell of K isn't projected on, though those of Ca, Sr and Ba are. So the other atoms' figures take in part of that weight, and can read up to about a fifth higher than they would beside one of those three.", "The rest of the states lies in shells that aren't named, such as most elements' outer s, or in no orbital, as between the atoms. Most metals' empty p shells aren't projected on, so their neighbours' counts and shares take in part of that weight.", "The d shell of Am is wide enough to take in part of the neighbours' states, so its weight in the filled states and at the Fermi level can be too high.", "The remaining notes are on the crystal's structure and ground state.", "Nearly all the compounds of Am from which the hull is built are copies of like elements' compounds, so a missing competing phase is likelier than usual.", "A partly filled 5f shell has several states in r²SCAN, and a calculation can end in one that is up to 0.1 eV per atom above the lowest, with another gap and another ranking of the magnetic orders. In our tests against measurement, r²SCAN bound trivalent americium too weakly, by about 0.8 eV for each Am atom, and tetravalent by 0.4. So it can make americium divalent where it really isn't.", "The ground state's moments on americium are the spins alone, without the orbital moments that spin–orbit coupling brings. In trivalent americium, the usual kind, the orbital moment cancels the spin, so americium may really have no moment.", "r²SCAN puts the filled 5f levels of americium too high and the empty ones too low, which can close a gap, and then makes its magnetic order unreliable.", "r²SCAN+rVV10 can give a metal moments that are too large, or that the real one lacks, and can choose the wrong order."], "caution": "The crystal's structure or ground state is in some doubt; see the notes after the results.", "values": {"filled_shells": {"K 3p": {"electrons_per_atom": 6.0, "centre_eV": -13.88, "lower_mark_eV": -14.0, "upper_mark_eV": -13.6}, "Am 6d": {"electrons_per_atom": 2.0, "centre_eV": null, "lower_mark_eV": null, "upper_mark_eV": -2.0}, "Am 5f": {"electrons_per_atom": 6.4, "centre_eV": -0.93, "lower_mark_eV": -2.1, "upper_mark_eV": -0.4}, "S 3p": {"electrons_per_atom": 4.7, "centre_eV": -2.57, "lower_mark_eV": -3.6, "upper_mark_eV": -1.7}}, "states_at_the_fermi_level_per_eV_per_atom": 0.58, "mean_states_per_eV_per_atom_in_ranges_from_the_fermi_level": {"−1.5 to 0 eV": 1.0, "−0.3 to 0 eV": 0.41, "0 to 0.3 eV": 0.55, "0 to 1.5 eV": 0.17}, "shares_at_the_fermi_level_percent": {"Am 5f": 75, "S 3p": 20, "Am 6d": 2, "the rest": 3}, "states_at_the_fermi_level_per_eV_per_atom_of_its_element": {"Am 6d": 0.046, "Am 5f": 1.73, "S 3p": 0.24}}, "structure": {"cell": {"a": 4.146, "c": 21.493}, "sites": [["K", "3a", 0, 0, 0], ["Am", "3b", 0, 0, 0.5], ["S", "6c", 0, 0, 0.2347]], "relaxed_in": "r²SCAN+rVV10", "starting_structure": "a guess, made by putting other elements into another crystal's structure, with its cell estimated from like compounds, by learned potentials and a fit to DFT's volumes"}, "ground_state": {"method": "r²SCAN+rVV10", "program": "our DFT code", "energy_above_hull_meV_per_atom": 0, "magnetic_order": "ferromagnetic", "kind_of_order_is_decided_in_this_method": false}, "notes_on_the_results": {"notes": ["Part of Am 6d lies far down, among the s bands, which pull its lower mark down to −12.3 eV, and can pull its centre too, which comes out at −4.67 eV, so neither is given as a value.", "Within 1.5 eV of the Fermi level the density of states, per eV and atom and averaged over about 0.1 eV, is highest (2.33) at −0.80 eV. It stays above half of that from −0.97 to −0.48 eV. Unaveraged, it is under 0.002, as in a gap or a very light band, from about +0.82 to +1.52 eV.", "The remaining notes are on the crystal's structure and ground state.", "The magnetic order is undecided, since the lowest states are too close to rank with confidence."]}, "run_times": {"this_property": ["Our DFT code, r²SCAN+rVV10 single point with density of states (4 atoms, 10×10×10 k-mesh, 19×19×19 k-mesh for the density of states, spin-polarised): 32 s on 16 vCPUs (AMD EPYC)."]}}